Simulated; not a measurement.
{"formula": "PrCuGe2", "space_group": "Cmcm", "property": "Bader charges", "method": {"name": "r²SCAN, with Bader's analysis of the density", "program": "our DFT code", "known_error": "In our tests on ten compounds of lanthanides with 4f in the core, our DFT code's charge on the lanthanide was 0.03 to 0.08 e higher than VASP's, and no other element's differed by more."}, "notes": ["Sites are numbered by element in the order of the structure's list, and are given only where an element's atoms differ by 0.05 e or more.", "A Bader charge is not an oxidation state: in a salt it's usually smaller, and in an alloy it also counts how the atoms share the space.", "Our own script averages the atoms' charges, and gives any maximum of the density on a bond between two like atoms of a non-metal or metalloid to those atoms.", "Electrons between the atoms, as in an electride, count as an atom's unless the density has a maximum there.", "The remaining notes are on the crystal's structure and ground state.", "Pr is calculated as trivalent, with its 4f electrons held in the core, so their moment and levels are left out. Its PAW file is pslibrary's, regenerated with an added f projector that was set by agreement with VASP."], "structure": {"cell": {"a": 4.304, "b": 17.265, "c": 4.211}, "sites": [["Pr", "4c", 0, 0.1046, 0.25], ["Cu", "4c", 0, 0.3233, 0.25], ["Ge", "4c", 0, 0.4608, 0.25], ["Ge", "4c", 0, 0.751, 0.25]], "relaxed_in": "r²SCAN", "starting_structure": "a calculated one from the Materials Project"}, "values": {"mean_charges_e": {"Pr": 1.52, "Cu": -0.29, "Ge": -0.61}, "charges_of_unlike_sites_e": {"Ge1": -0.83, "Ge2": -0.4}, "mean_basin_volumes_Å3": {"Pr": 21.0, "Cu": 14.6, "Ge": 21.3}}, "ground_state": {"method": "r²SCAN", "program": "our DFT code", "energy_above_hull_meV_per_atom": 0, "magnetic_order_without_4f_moments": "none"}, "run_times": {"this_property": ["Our DFT code, r²SCAN single point with Bader charges (8 atoms, 512 k-points): 26 s on 4 vCPUs (AMD EPYC)."]}}